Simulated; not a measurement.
{"formula": "Sr2NiGa2", "space_group": "C2/m", "property": "orbital make-up of the electronic states", "method": {"name": "r²SCAN, with Löwdin's projections of the states", "program": "our DFT code", "known_error": "In our tests on 61 crystals, our DFT code and VASP agreed within 0.05 eV on a centre and 1 point on a share nine times in ten, but another choice of orbitals often changes a share by 10 to 60% of itself, and typically moves a centre by 0.1 eV, or by 0.3 for an early metal's d and 0.7 for a metal's p."}, "notes": ["Our DFT code projects the states on free atoms' orbitals, made orthogonal by Löwdin's method, and our own script averages over energy, so counts and shares are approximate.", "A shell's centre is the mean energy of the middle 80% of its filled states, over all its element's atoms, and its marks are the means around their 10% and 90% points. Its count includes its share of the bonds, so a formally empty shell has one too.", "Energies are from the Fermi level, and states are counted down to −12 eV, or −17 for Ga 4s and Ga 4p. A shell may have gaps between its marks, so its centre is a mean and needn't be a level. Weight in a distant band can pull a mark far out, and the centre too.", "Densities of states are of both spins, and are converged to about 5%, except beside narrow peaks and in dips. Those at the Fermi level are averaged over about 0.1 eV, so beside a steep edge they take in its tail.", "The rest of the states lies in shells that aren't named, such as most elements' outer s, or in no orbital, as between the atoms. Most metals' empty p shells aren't projected on, so their neighbours' counts and shares take in part of that weight.", "The empty d shell of Sr is projected on for the shares, and not for the counts.", "The d shell of Sr is wide enough to take in part of the neighbours' states, so its weight at the Fermi level can be too high."], "structure": {"cell": {"a": 11.778, "b": 4.286, "c": 11.214, "beta": 117.53}, "sites": [["Sr", "4i", 0.0097, 0, 0.1606], ["Sr", "4i", 0.1907, 0, 0.614], ["Ni", "4i", 0.2987, 0, 0.1599], ["Ga", "4i", 0.2954, 0, 0.9386], ["Ga", "4i", 0.496, 0, 0.6267]], "relaxed_in": "r²SCAN", "starting_structure": "a calculated one from the Alexandria database"}, "values": {"filled_shells": {"Ni 3d": {"electrons_per_atom": 9.0, "centre_eV": -1.64, "lower_mark_eV": -2.4, "upper_mark_eV": -0.9}, "Ga 4s": {"electrons_per_atom": 1.5, "centre_eV": -5.98, "lower_mark_eV": -7.8, "upper_mark_eV": -2.7}, "Ga 4p": {"electrons_per_atom": 2.7, "centre_eV": -1.73, "lower_mark_eV": -4.5, "upper_mark_eV": -0.3}}, "states_at_the_fermi_level_per_eV_per_atom": 0.65, "mean_states_per_eV_per_atom_in_ranges_from_the_fermi_level": {"−1.5 to 0 eV": 0.89, "−0.3 to 0 eV": 0.7, "0 to 0.3 eV": 0.63, "0 to 1.5 eV": 0.61}, "shares_at_the_fermi_level_percent": {"Ga 4p": 45, "Sr 4d": 29, "Ni 3d": 18, "Ga 4s": 2, "the rest": 7}, "states_at_the_fermi_level_per_eV_per_atom_of_its_element": {"Sr 4d": 0.47, "Ni 3d": 0.58, "Ga 4s": 0.034, "Ga 4p": 0.73}}, "ground_state": {"method": "r²SCAN", "program": "our DFT code", "energy_above_hull_meV_per_atom": 75, "magnetic_order": "none"}, "notes_on_the_results": {"notes": ["Within 1.5 eV of the Fermi level the density of states, per eV and atom and averaged over about 0.1 eV, is highest (2.89) at the lower end of that range. Within 1.5 eV of the Fermi level it is lowest (0.41) at +0.90 eV."]}, "run_times": {"this_property": ["Our DFT code, r²SCAN single point with density of states, 2 runs (10 atoms, 9×9×9 k-mesh, 17×17×17 k-mesh for the density of states): 2.7 min each on 16 vCPUs (AMD EPYC).", "Of these, the runs added for the analysis of the shells (methods run: r²SCAN) used 43 vCPU-minutes.", "Of these, the runs added for the analysis of the Fermi level (methods run: r²SCAN) used 43 vCPU-minutes.", "A calculation may also rest on runs that weren't added for it."]}}